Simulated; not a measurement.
{"formula": "Th2Se5", "space_group": "Pbcn", "property": "the gap in a hybrid whose share of exact exchange follows the crystal's screening", "method": {"name": "a dielectric-dependent hybrid, starting from the crystal as relaxed in r²SCAN", "program": "dft", "run_in": "DD-r²SCANH with spin–orbit coupling", "in_general": "DD-r²SCANH is r²SCAN with a share 1/ε∞ of exact exchange at every range. Elements beyond Ni bring spin–orbit coupling, except beside some lanthanides. Zero-point motion, narrowing wide gaps by up to 1 eV, is omitted. Allowing for both, over 39 solids (Riemelmoser et al., 2026, Nat. Commun. 17, 8323) its mean error was 0.1 eV for gaps under 4.5 eV and 0.4 above. HSE06 rivals it only below 2 eV. The DFT code gives the permittivity and the levels, and our own scripts find the band edges among them.", "caveats": ["This hybrid has no fitted number, but its authors chose r²SCAN as its base by agreement with measured band gaps, and this crystal may have been among those compared."]}, "notes": ["The DFT code calculated the crystal as relaxed in r²SCAN, with no atom moved, in the dielectric-dependent hybrid DD-r²SCANH, which here is r²SCAN with 5.4% exact exchange at every range."], "caution": "Some of these results are doubtful; see the notes after them.", "values": {"band_gap_by_DD-r²SCANH_in_eV": 1.22, "excess_of_the_least_direct_gap_over_the_band_gap_by_DD-r²SCANH_in_eV": 0.06, "electronic_permittivity_by_r²SCAN": 18.44}, "structure": {"cell": {"a": 8.029, "b": 10.722, "c": 8.041}, "sites": [["Th", "8d", 0.262, 0.1471, -0.0129], ["Se", "4c", 0, 0.7496, 0.25], ["Se", "8d", 0.11, 0.1021, 0.3596], ["Se", "8d", 0.1325, 0.3927, 0.1162]], "relaxed_in": "r²SCAN", "starting_structure": "a measured one from the Crystallography Open Database"}, "notes_on_the_results": {"notes": ["That share is the inverse of the electronic permittivity, which by perturbation theory in r²SCAN is 18.4, the mean of the principal values 9.2, 23.0 and 23.1. One share is a rough description of screening that differs so much by direction.", "Band gap in DD-r²SCANH, with spin–orbit coupling: 1.22 eV, indirect, from the zone-boundary point k = (0.5, 0.5, 0) to a point near k = (0.31, 0, 0.2). The least direct gap is 1.28 eV, at the zone-boundary point k = (0.5, 0.5, 0). Without the coupling the band gap is 1.24 eV. The change that the coupling makes was found on a coarser k-mesh. Here k is in the reciprocal axes of the conventional cell.", "This crystal may have f levels at a band edge. None of the solids behind this hybrid's stated error does, so its error here may be larger."]}, "run_times": {"this_calculation": ["r²SCAN DFPT permittivity and Born charges with their ground state (28 atoms, 36 k-points, 800-point k-mesh for the field's response in a reduced basis): 13 min on 32 vCPUs (AMD EPYC).", "r²SCAN-based global hybrid single point with band energies (28 atoms, 24 k-points, bands at 4 k-points): 42 min on 32 vCPUs (AMD EPYC).", "r²SCAN-based global hybrid single point with band energies (28 atoms, 8 k-points, bands at 4 k-points): 7.8 min on 16 vCPUs (AMD EPYC).", "r²SCAN+SOC single point with band energies (28 atoms, 8 k-points, with a search for the band edges over many further k-points): 55 s on 16 vCPUs (AMD EPYC).", "r²SCAN-based global hybrid+SOC single point with band energies (28 atoms, 8 k-points, bands at 4 k-points): 20 min on 32 vCPUs (AMD EPYC).", "Together these used 42 vCPU-hours."]}}